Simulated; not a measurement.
{"material": "amorphous SiO₂/largely crystalline HfO₂ with an oxide layer of 75% Y and 25% Ga", "family": "dipole layers between amorphous silica and largely crystalline hafnia", "design": {"dopant": "Ga", "codopant": "Y", "share": 75}, "added_cations_1e14_per_cm2": {"Ga": 1.81, "Y": 5.44}, "method": "Learned potentials made this structure. NEP89 quenched the two films, and PET-MAD relaxed them, and then, with every mass set to 25 u, melted the middle of the stack at 5000 K, held it at 3200 K for 4.5 ps, cooled it to 1400 K in 9 ps and then to 100 K, and relaxed it. r²SCAN at 500 eV (PAW, Γ point, dipole correction) then relaxed it for up to 12 steps, towards 0.12 eV/Å. Atoms tagged 0 stayed where the potentials put them, and those tagged 2 moved as one body. The undoped stacks' and crystalline oxides' values were calculated beforehand in the DFT code, with the same PAW files. A threshold shift is the vacuum step of a blank, which is the same stack with a layer of HfO₂, less this stack's.", "check_against_measurements": "This method missed its check: for six elements, differences between mean shifts were 0.32 V off, where 0.25 was allowed and predicting no change gives 0.44. That supports a large change's direction, and not its size. The other quantities are unchecked. No measured shift was compared for Ga. Measured with Y alone, in other stacks: −0.14 V for 0.1 nm of its oxide, and −0.22 V for 0.7 nm (Zheng et al., IEEE Transactions on Electron Devices, 2022).", "limits": "There is no silicon channel, gate metal or fixed charge, and the layer was put at the interface by hand. The potentials have no explicit long-range electrostatics. PET-MAD's energies favour large dipoles more than r²SCAN's do, so it probably exaggerates differences between layers. The slab's free faces can set its gap. The melt's height is fixed by an assumed volume for each oxide, which the added thickness mostly repeats.", "note": "This is one small glass. Its step scatters from glass to glass by 0.6 to 1.2 V, depending on the layer, so only the mean of many is a prediction. A state's shares are as the DFT code divides it among the atoms, and another division would give other shares.", "zero_of_the_shifts": "The blank only adds HfO₂ to HfO₂, which should shift nothing, yet its vacuum step lies 0.26 ± 0.05 V from that of the stack with no layer, for an unknown cause. So the zero of these shifts is unsure by about that much, and those from the blank were mostly more negative than the measured ones. This layer's mean shift is negative from the blank and positive from the stack with no layer, so the calculation doesn't show which way it moves a threshold.", "threshold_shift_of_all_cells_V": {"mean": -0.229, "standard_error": 0.067, "cells": 128, "mean_from_the_stack_with_no_layer": 0.036}, "r2SCAN": {"vacuum_step_hafnia_less_silica_eV": -0.386, "slab_gap_eV": 4.119, "highest_filled_state_shares": {"Si": 0.0, "O": 0.96, "Hf": 0.04, "Y": 0.0, "Ga": 0.0}, "lowest_empty_state_shares": {"Si": 0.04, "O": 0.57, "Hf": 0.24, "Y": 0.08, "Ga": 0.07}, "threshold_shift_V": -0.88, "largest_force_left_eV_per_angstrom": 0.081, "dopants": {"Ga": {"effective_coordination_number": 3.97, "oxygen_bond_angstrom": 1.852, "share_of_its_oxygens_on_Si": 0.12, "share_of_its_oxygens_on_Hf": 0.75}, "Y": {"effective_coordination_number": 5.19, "oxygen_bond_angstrom": 2.262, "share_of_its_oxygens_on_Si": 0.32, "share_of_its_oxygens_on_Hf": 0.71}}, "Si_O_Si_bridges": 41, "oxygens_on_one_Si": 14, "O_O_bonds": 0}, "structure_from_the_learned_potentials": {"cell_angstrom": [10.5, 10.5, 29.0], "elements": "Si O Si O O O O O O Si O O Si O O O Si O O O Si O O O Si O O O O O Si O Si Si Si Si Si Si O O O O O Si Si O O O Si O O Si O Si Si O O Si O Si O O O O Si O O O O O Si O O O O Hf O O O O Hf O O Hf O Hf Hf O O O O O Hf O Hf O Hf O Hf Hf Hf O Hf O Hf O Hf O Hf O O Hf O O Hf O Hf O O O O O O Hf Hf Hf Hf O O O O Hf O O O O O O O O O Hf O O O Y Y Y O O O O Y O O Y Y O Ga Ga O O O O", "tags": "11010110011110111000000011111010111100011100100100101001100110111001000112222112122212121111211211121212221122211211221112111221122222221111221211111111111111111111", "positions_angstrom": [[4.576, 9.948, 15.057], [2.223, 1.62, 12.238], [9.562, 9.841, 6.551], [2.481, 8.058, 13.905], [8.583, 8.67, 5.943], [5.462, 9.512, 12.274], [4.848, 1.806, 12.222], [3.155, 3.699, 8.106], [9.185, 4.072, 5.846], [3.81, 5.703, 11.512], [1.432, 2.74, 9.87], [2.52, 0.322, 9.985], [8.019, 8.139, 9.666], [2.905, 9.26, 7.839], [6.709, 8.123, 10.579], [6.088, 3.113, 10.244], [2.667, 9.298, 9.445], [1.441, 1.63, 7.542], [7.373, 2.01, 6.026], [2.531, 6.176, 7.556], [7.741, 3.559, 6.477], [5.068, 5.57, 7.836], [2.299, 7.861, 5.616], [6.284, 1.317, 8.297], [1.563, 1.375, 10.743], [8.19, 2.773, 15.014], [9.079, 9.394, 9.889], [4.555, 4.351, 11.955], [3.528, 0.122, 13.908], [8.574, 0.166, 7.568], [9.174, 1.281, 11.52], [7.752, 3.458, 8.133], [5.215, 8.364, 11.182], [7.144, 2.399, 9.243], [5.617, 3.17, 11.784], [7.593, 4.036, 14.075], [7.122, 0.737, 7.041], [2.515, 6.272, 5.938], [0.587, 4.054, 7.562], [3.506, 2.667, 14.431], [6.818, 3.362, 12.825], [3.427, 5.612, 9.947], [2.121, 0.061, 5.638], [1.067, 1.28, 5.973], [2.404, 6.461, 13.968], [4.037, 5.784, 5.462], [10.129, 0.573, 5.638], [1.268, 8.517, 9.854], [3.575, 5.255, 8.39], [0.416, 9.106, 7.063], [4.797, 6.937, 11.817], [7.108, 8.424, 6.642], [2.344, 7.37, 17.769], [5.492, 5.781, 6.276], [1.964, 9.177, 6.513], [0.142, 0.617, 11.009], [8.914, 6.76, 15.457], [1.657, 3.068, 8.278], [7.347, 8.009, 8.202], [3.572, 1.638, 13.188], [9.251, 7.115, 10.237], [6.373, 9.893, 6.483], [2.498, 5.83, 12.438], [4.025, 8.718, 10.121], [10.289, 8.453, 10.543], [0.985, 2.749, 5.264], [1.237, 5.369, 5.39], [8.293, 1.766, 10.214], [6.233, 7.219, 6.01], [6.572, 4.59, 5.949], [0.334, 4.105, 5.961], [9.747, 2.44, 12.449], [4.036, 2.647, 17.101], [2.253, 8.415, 21.916], [0.49, 3.482, 23.731], [4.002, 7.302, 22.202], [5.747, 5.895, 21.717], [6.0, 0.985, 17.903], [4.099, 1.927, 19.997], [7.506, 0.675, 23.668], [5.833, 6.373, 19.217], [3.998, 3.486, 23.729], [0.496, 0.673, 23.674], [3.995, 2.051, 22.204], [10.037, 5.125, 17.664], [0.502, 7.299, 22.209], [8.058, 4.519, 17.848], [7.493, 3.484, 23.727], [6.945, 6.205, 17.309], [10.499, 8.476, 12.15], [4.66, 4.908, 18.257], [0.462, 2.036, 20.051], [9.244, 4.634, 23.304], [7.331, 1.809, 20.086], [5.306, 2.938, 18.756], [2.24, 0.638, 21.719], [9.286, 8.292, 19.599], [0.517, 7.216, 20.079], [7.184, 1.319, 16.382], [2.244, 4.634, 23.304], [2.238, 6.313, 19.568], [5.745, 3.166, 21.909], [7.055, 7.248, 15.524], [3.994, 5.925, 23.67], [0.492, 2.048, 22.202], [4.008, 8.734, 23.731], [7.014, 9.661, 13.498], [7.717, 9.395, 15.562], [5.747, 4.635, 23.298], [7.501, 8.734, 23.729], [5.752, 8.418, 21.907], [0.631, 3.339, 18.216], [6.604, 5.126, 14.825], [9.245, 5.894, 21.723], [1.909, 0.446, 19.656], [5.85, 0.554, 14.921], [9.255, 9.887, 23.3], [9.255, 8.416, 21.915], [9.151, 2.842, 18.355], [7.993, 9.817, 19.514], [7.565, 7.233, 20.027], [0.506, 8.731, 23.736], [8.333, 0.221, 12.462], [2.482, 1.729, 16.12], [9.077, 1.06, 19.478], [7.497, 2.05, 22.198], [5.754, 9.884, 23.299], [0.172, 9.96, 19.592], [1.029, 1.152, 14.797], [5.749, 0.642, 21.717], [7.493, 5.927, 23.676], [7.501, 7.301, 22.203], [3.998, 0.675, 23.672], [2.243, 3.162, 21.919], [9.25, 0.641, 21.712], [2.238, 5.89, 21.721], [9.56, 8.157, 17.672], [7.549, 7.768, 13.471], [4.046, 6.986, 20.099], [5.358, 8.554, 14.891], [0.496, 5.923, 23.681], [2.253, 9.884, 23.304], [5.428, 8.206, 18.189], [9.244, 3.169, 21.91], [8.904, 0.608, 17.217], [9.528, 6.793, 13.346], [1.238, 9.742, 13.642], [0.429, 6.824, 16.497], [3.609, 10.026, 16.371], [0.87, 6.01, 14.427], [6.673, 3.254, 16.994], [1.241, 3.35, 16.263], [5.797, 10.221, 19.655], [3.432, 5.821, 15.023], [8.958, 4.727, 13.579], [4.669, 4.441, 15.995], [10.42, 3.061, 14.335], [3.456, 9.789, 19.229], [9.367, 9.503, 16.413], [3.694, 8.664, 17.784], [0.162, 8.884, 15.292], [1.901, 4.485, 19.12], [1.614, 1.392, 17.901], [6.88, 4.483, 19.386]]}, "structure_after_r2SCAN": {"cell_angstrom": [10.5, 10.5, 29.0], "elements": "Si O Si O O O O O O Si O O Si O O O Si O O O Si O O O Si O O O O O Si O Si Si Si Si Si Si O O O O O Si Si O O O Si O O Si O Si Si O O Si O Si O O O O Si O O O O O Si O O O O Hf O O O O Hf O O Hf O Hf Hf O O O O O Hf O Hf O Hf O Hf Hf Hf O Hf O Hf O Hf O Hf O O Hf O O Hf O Hf O O O O O O Hf Hf Hf Hf O O O O Hf O O O O O O O O O Hf O O O Y Y Y O O O O Y O O Y Y O Ga Ga O O O O", "tags": "11010110011110111000000011111010111100011100100100101001100110111001000112222112122212121111211211121212221122211211221112111221122222221111221211111111111111111111", "positions_angstrom": [[4.337, 10.148, 14.954], [2.013, 1.679, 12.176], [9.562, 9.841, 6.551], [2.138, 8.215, 13.919], [8.583, 8.67, 5.943], [5.334, 9.67, 12.14], [4.618, 1.88, 12.049], [3.155, 3.699, 8.106], [9.185, 4.072, 5.846], [3.686, 5.817, 11.502], [1.362, 2.794, 9.846], [2.378, 0.344, 9.95], [7.92, 8.177, 9.692], [2.905, 9.26, 7.839], [6.557, 8.168, 10.506], [5.925, 3.209, 10.135], [2.558, 9.318, 9.431], [1.441, 1.63, 7.542], [7.373, 2.01, 6.026], [2.531, 6.176, 7.556], [7.741, 3.559, 6.477], [5.068, 5.57, 7.836], [2.299, 7.861, 5.616], [6.284, 1.317, 8.297], [1.421, 1.412, 10.688], [7.945, 3.102, 14.93], [8.958, 9.448, 9.849], [4.373, 4.432, 11.921], [3.348, 0.205, 13.728], [8.574, 0.166, 7.568], [9.071, 1.421, 11.498], [7.752, 3.458, 8.133], [5.096, 8.429, 11.166], [7.042, 2.46, 9.227], [5.408, 3.242, 11.673], [7.326, 4.243, 13.88], [7.122, 0.737, 7.041], [2.515, 6.272, 5.938], [0.587, 4.054, 7.562], [3.324, 2.767, 14.293], [6.616, 3.376, 12.71], [3.394, 5.691, 9.916], [2.121, 0.061, 5.638], [1.067, 1.28, 5.973], [2.115, 6.617, 13.87], [4.037, 5.784, 5.462], [10.129, 0.573, 5.638], [1.138, 8.557, 9.793], [3.575, 5.255, 8.39], [0.416, 9.106, 7.063], [4.704, 7.017, 11.852], [7.108, 8.424, 6.642], [1.94, 7.717, 17.591], [5.492, 5.781, 6.276], [1.964, 9.177, 6.513], [-0.023, 0.703, 10.919], [8.612, 6.845, 15.275], [1.657, 3.068, 8.278], [7.347, 8.009, 8.202], [3.381, 1.731, 13.076], [9.134, 7.194, 10.358], [6.373, 9.893, 6.483], [2.327, 6.026, 12.334], [3.873, 8.714, 10.132], [10.186, 8.564, 10.534], [0.985, 2.749, 5.264], [1.237, 5.369, 5.39], [8.148, 1.846, 10.226], [6.233, 7.219, 6.01], [6.572, 4.59, 5.949], [0.334, 4.105, 5.961], [9.674, 2.609, 12.349], [3.768, 3.048, 16.998], [1.777, 8.886, 21.721], [0.014, 3.953, 23.536], [3.526, 7.773, 22.008], [5.271, 6.366, 21.522], [5.64, 1.34, 17.778], [3.66, 2.324, 19.831], [7.03, 1.146, 23.473], [5.394, 6.758, 19.12], [3.522, 3.957, 23.534], [0.02, 1.144, 23.479], [3.52, 2.522, 22.01], [9.697, 5.5, 17.561], [0.026, 7.77, 22.014], [7.718, 4.951, 17.664], [7.018, 3.956, 23.532], [6.331, 6.455, 17.025], [10.389, 8.662, 12.124], [4.295, 5.205, 18.343], [-0.003, 2.46, 19.853], [8.768, 5.105, 23.109], [6.85, 2.325, 19.87], [5.04, 3.273, 18.751], [1.764, 1.109, 21.524], [8.832, 8.718, 19.417], [0.066, 7.667, 19.898], [6.815, 1.746, 16.275], [1.768, 5.105, 23.11], [1.768, 6.708, 19.41], [5.27, 3.637, 21.714], [6.754, 7.416, 15.248], [3.518, 6.396, 23.476], [0.016, 2.519, 22.007], [3.532, 9.205, 23.536], [6.832, 9.883, 13.405], [7.443, 9.444, 15.373], [5.271, 5.106, 23.104], [7.025, 9.205, 23.534], [5.276, 8.889, 21.713], [0.249, 3.715, 18.052], [6.309, 5.338, 14.548], [8.769, 6.365, 21.529], [1.456, 0.831, 19.487], [5.624, 0.75, 14.836], [8.779, 10.358, 23.105], [8.779, 8.887, 21.721], [8.74, 3.188, 18.064], [7.536, 10.26, 19.364], [7.098, 7.702, 19.855], [0.03, 9.202, 23.542], [8.258, 0.381, 12.471], [2.232, 2.153, 16.027], [8.615, 1.487, 19.293], [7.021, 2.521, 22.003], [5.279, 10.355, 23.104], [-0.31, 10.396, 19.367], [0.816, 1.465, 14.709], [5.273, 1.113, 21.522], [7.017, 6.398, 23.481], [7.026, 7.772, 22.009], [3.522, 1.146, 23.478], [1.767, 3.633, 21.724], [8.774, 1.112, 21.518], [1.762, 6.361, 21.526], [9.103, 8.398, 17.515], [7.31, 7.978, 13.244], [3.565, 7.408, 19.925], [5.072, 8.734, 14.776], [0.02, 6.394, 23.486], [1.777, 10.355, 23.11], [5.009, 8.586, 18.121], [8.768, 3.64, 21.716], [8.472, 0.892, 17.032], [9.252, 6.958, 13.127], [1.013, 9.991, 13.649], [0.091, 7.128, 16.301], [3.334, 10.326, 16.228], [0.565, 6.124, 14.244], [6.324, 3.64, 16.893], [0.959, 3.736, 16.12], [5.331, 10.536, 19.495], [3.122, 5.974, 14.931], [8.659, 4.913, 13.279], [4.499, 4.895, 16.081], [10.208, 3.404, 14.215], [2.983, 10.165, 19.058], [8.99, 9.781, 16.295], [3.278, 9.007, 17.646], [-0.16, 9.172, 15.239], [1.48, 4.867, 18.986], [1.273, 1.792, 17.762], [6.652, 4.983, 19.25]]}, "run_times": ["melt and quench of 2 cells with the learned potential PET-MAD, 64 runs (164 atoms): 2,831 to 5,038 s each on 4 vCPUs (AMD EPYC, Intel Xeon).", "r²SCAN relaxation, 128 runs (164 atoms): 103 to 878 s each on 16 vCPUs (AMD EPYC, Intel Xeon).", "HSE06 single point, 4 runs (164 atoms): 434 to 702 s each on 16 vCPUs (AMD EPYC, Intel Xeon)."]}